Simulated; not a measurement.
{"formula": "SiC", "space_group": "P6_3mc", "property": "a dopant's or impurity's charge states, levels and formation energy", "of": {"defect": "Cd on Si's site", "site": ["Si", "2b", "1/3", "2/3", 0.2501]}, "series": ["Guests on Si's site in SiC (P6_3mc)", "Cd on Si's site in different crystals"], "results": {"r²SCAN": {"method": {"name": "r²SCAN supercell at one k-point, searched from several starting structures in PBEsol, corrected for its size, and set against HSE06's band edges, with the energies of the states that are stable or nearly so from a larger supercell of 184 atoms", "program": "VASP 6.6.1 for the supercells and the alignment of the band edges, and our DFT code for the host's permittivities, gap in HSE06 and competing phases, with our own scripts for the search, the relaxations and the size correction", "known_error": "As it's run here, against 16 measured levels of s and p elements on a site (12 in Si or Ge), this method was 0.09 eV off on average, or 7% of the gap (34% at worst), where guessing mid-gap is 31% off. That passed our mark. It gave no value for 2 more. The tests of the method as it's run here weren't blind: the calculation, and our rules for which values count, were refined after results on those cases had been seen, though nothing was fitted to them. Formation energies were checked only for 8 interstitial 3d metals in Si, and were 0.43 eV (16%) from measured ones on average, and mostly too low.", "formation_energies": "They are VASP's, all lowered by 0.08 eV, which is our DFT code's difference from it on single points at a charge of −1, each with its own elements. That is because VASP's PAW files here are lighter."}, "values": {"host_band_gap_in_HSE06_eV": 3.14, "stable_charges": [1, 0, -1, -2], "further_charges_may_be_stable": true, "transition_levels": [{"charges": "+1/0", "above_valence_band_eV": null, "below_conduction_band_eV": null}, {"charges": "0/-1", "above_valence_band_eV": 1.18, "below_conduction_band_eV": 1.95}, {"charges": "-1/-2", "above_valence_band_eV": 1.63, "below_conduction_band_eV": 1.5}], "formation_energy_with_fermi_level_at_valence_band_top_eV": {"+1": null, "0": 5.61, "-1": 6.79, "-2": 8.42}, "formation_energy_with_fermi_level_in_mid_gap_eV": 5.22, "growth_for_these_energies": {"favours_the_defect": "most", "chemical_potentials_from_elements_at_0_K_eV": {"Cd": 0.0, "Si": -0.59}, "in_equilibrium_with": ["elemental C", "elemental Cd"]}, "unpaired_electrons": {"+1": 3, "0": 2, "-1": 1, "-2": 0}, "capture_of_a_carrier": {"charge_before": -2, "captures": "hole", "zero_phonon_line_eV": 1.63, "relaxation_energy_eV": 0.24, "mean_phonon_energy_meV": 80, "huang_rhys_factor": 3.0, "classical_barrier_to_nonradiative_capture_eV": 1.98, "emission_peak_if_radiative_eV": 1.39, "emission_width_at_300_K_eV": 0.34}}, "bader_charges": {"method": "Bader's partition of r²SCAN's density in our DFT code, on VASP's structures and spins, in units of e. They are usually much smaller than formal charges.", "by_the_cell's_charge": {"+1": {"guest": 0.81, "atom_that_it_replaces": 2.88, "nearest_neighbours": [{"element": "C", "count": 4, "mean_charge": -2.36, "in_the_perfect_crystal": -2.89}]}, "0": {"guest": 0.78, "atom_that_it_replaces": 2.88, "nearest_neighbours": [{"element": "C", "count": 4, "mean_charge": -2.48, "in_the_perfect_crystal": -2.89}]}, "−1": {"guest": 0.75, "atom_that_it_replaces": 2.88, "nearest_neighbours": [{"element": "C", "count": 4, "mean_charge": -2.6, "in_the_perfect_crystal": -2.89}]}, "−2": {"guest": 0.73, "atom_that_it_replaces": 2.88, "nearest_neighbours": [{"element": "C", "count": 4, "mean_charge": -2.72, "in_the_perfect_crystal": -2.89}]}}}, "second_code": {"method": "Our DFT code repeated the stable states in r²SCAN as single points on VASP's structures and spins, with its own PAW files and its own energies of the elements. It then searched each for a lower electronic state, with the spin free and the atoms held. The structures, the band edges, any change in a larger supercell and any hydrogen-like estimate are taken from the first calculation, so those aren't checked.", "levels_above_valence_band": {"(0/−1)": {"VASP_eV": 1.18, "dft_eV": 1.17, "difference_as_percent_of_the_gap": -0.5}, "(−1/−2)": {"VASP_eV": 1.63, "dft_eV": 1.62, "difference_as_percent_of_the_gap": -0.5}}, "formation_energy_from_the_elements_in_mid_gap": {"VASP_eV": 5.89, "dft_eV": 5.81, "difference_as_percent": -1.4}, "search_by_charge": {"+1": "It found no state more than 0.05 eV lower.", "0": "It found no state more than 0.05 eV lower.", "−1": "It found no state more than 0.05 eV lower.", "−2": "It found no state more than 0.05 eV lower."}}, "g0w0": {"method": "Our DFT code ran G₀W₀ from r²SCAN, without spin–orbit coupling, on the host's own cell, with a k-mesh of 6×6×2, and on the defect's closed shells, with the supercell's 96 sites and one k-point. A closed shell's quasiparticle gives the level with the atoms held, and our own code corrects that for the cell's size, taking its charge as a point. VASP's energy of the relaxation that follows is added where an electron leaves, and subtracted where one arrives. A level that takes several electrons at once is the mean of its steps. These levels weren't converged in the cell's size or checked against measurements, and a d or f level can depend strongly on the functional from which G₀W₀ starts.", "host's_gap_eV": 3.47, "levels": {"(−1/−2)": {"r²SCAN's_level_as_percent_of_HSE06's_gap": 52, "G₀W₀'s_level_above_its_valence_band_eV": 1.56, "as_percent_of_its_gap": 45, "steps": [{"from_charge": -2, "to_charge": -1, "G₀W₀'s_level_with_the_atoms_held_eV": 1.37, "r²SCAN's_relaxation_energy_eV": 0.24, "change_in_a_larger_supercell_eV": -0.05}]}}}}, "HSE06": {"method": {"name": "HSE06 supercell at one k-point, with the atoms relaxed from where r²SCAN left them after a search in PBEsol, and corrected for its size, with r²SCAN's changes of energy in a larger supercell of 184 atoms", "program": "Our DFT code, after the semilocal runs in VASP 6.6.1, with our own scripts for the search, the relaxations and the size correction", "known_error": "As it's run here, against 18 measured levels of s and p elements on a site (13 in Si or Ge), this method was 0.08 eV off on average, or 9% of the gap (36% at worst), and mostly too high, where guessing mid-gap is 32% off. That passed our mark. The tests of the method as it's run here weren't blind: the calculation, and our rules for which values count, were refined after results on those cases had been seen, though nothing was fitted to them."}, "values": {"host_band_gap_eV": 3.14, "stable_charges": [1, 0, -1, -2], "transition_levels": [{"charges": "+1/0", "above_valence_band_eV": 0.5, "below_conduction_band_eV": 2.64}, {"charges": "0/-1", "above_valence_band_eV": 0.94, "below_conduction_band_eV": 2.2}, {"charges": "-1/-2", "above_valence_band_eV": 1.4, "below_conduction_band_eV": 1.74}], "capture_of_a_carrier": {"charge_before": -1, "captures": "electron", "zero_phonon_line_eV": 1.74, "relaxation_energy_eV": 0.34, "mean_phonon_energy_meV": 83, "huang_rhys_factor": 4.1, "classical_barrier_to_nonradiative_capture_eV": 1.43, "emission_peak_if_radiative_eV": 1.4, "emission_width_at_300_K_eV": 0.41}}}, "DD-RSH-CAM": {"method": {"name": "DD-RSH-CAM supercell at one k-point, with the atoms relaxed from where r²SCAN left them after a search in PBEsol, and corrected for its size, with r²SCAN's changes of energy in a larger supercell of 184 atoms", "program": "Our DFT code, after the semilocal runs in VASP 6.6.1, with our own scripts for the search, the relaxations and the size correction", "known_error": "As it's run here, against 16 measured levels of s and p elements on a site (13 in Si or Ge), this method was 0.10 eV off on average, or 10% of the gap (42% at worst), and mostly too high, where guessing mid-gap is 31% off. That passed our mark. It gave no value for 2 more. The tests of the method as it's run here weren't blind: the calculation, and our rules for which values count, were refined after results on those cases had been seen, though nothing was fitted to them."}, "values": {"host_band_gap_eV": 3.34, "stable_charges": [1, 0, -1, -2], "transition_levels": [{"charges": "+1/0", "above_valence_band_eV": 0.69, "below_conduction_band_eV": 2.65}, {"charges": "0/-1", "above_valence_band_eV": 1.12, "below_conduction_band_eV": 2.22}, {"charges": "-1/-2", "above_valence_band_eV": 1.58, "below_conduction_band_eV": 1.76}]}}}, "formation_energy_from_the_elements_in_mid_gap": {"about": "The guest comes from its element at 0 K, and any atom that it replaces returns to its own, so no compound limits their chemical potentials. The Fermi level is in the middle of HSE06's gap, and each method has its own lowest charge there. The elements have r²SCAN's structures and magnetic orders in each method, but for weak moments and moves worth under 0.05 eV, and any change that r²SCAN found in a larger supercell is added in each. Unless it's noted otherwise, the r²SCAN and rev-vdW-DF2 values are VASP's, shifted by our DFT code's difference from it on single points in r²SCAN. The HSE06 value comes from the same code and supercells as its levels, with no dispersion forces. The rev-vdW-DF2 value comes from single points in VASP on r²SCAN's structures and spins, at each charge within 0.5 eV of the lowest in r²SCAN. HSE06's and rev-vdW-DF2's formation energies haven't been checked against measurements. The charge in mid-gap is −1 in r²SCAN, −2 in HSE06, −1 in rev-vdW-DF2.", "r²SCAN": {"program": "VASP, shifted towards our DFT code", "charge": -1, "energy_eV": 5.81}, "HSE06": {"program": "our DFT code", "charge": -2, "energy_eV": 5.85, "by_charge_with_fermi_level_at_valence_band_top_eV": {"+1": 6.15, "0": 6.65, "−1": 7.58, "−2": 8.98}}, "rev-vdW-DF2": {"program": "VASP, shifted towards our DFT code", "charge": -1, "energy_eV": 5.67}, "agreement": {"on_the_sign": "they agree", "spread_eV": 0.18, "spread_as_percent_of_the_mean_size": 3}}, "explaining_quantities": {"about": "These are for the first supercell, and the charges that came out stable, except those whose energy is only an estimate. Each functional relaxes from the last one's structure, and stops once it's predicted to gain under 8 meV more (16 in r²SCAN, after its first step), so distances may be a few hundredths of an Å off its own minimum, or still the last one's. One k-point can split bonds that should be equal, by as much as 6% for a soft centre in a narrow gap, and so a splitting of that size doesn't show a real distortion. A guest's move off its site may be false too. Orbitals are Kohn–Sham ones at the supercell's one k-point, which misses the band edges, and count from that functional's own valence-band top with no correction for the cell's charge, so they aren't transition levels. The nearest atoms needn't all be bonded.", "host_band_edges_on_r²SCAN's_structure_with_the_mean_potentials_aligned": {"r²SCAN": {"valence_band_top_eV": 0.0, "conduction_band_bottom_eV": 2.61}, "HSE06": {"valence_band_top_eV": -0.48, "conduction_band_bottom_eV": 2.66}}, "host_static_permittivity_in_r²SCAN_principal_values": [9.8, 9.8, 10.4], "r²SCAN": {"moments_and_shares": "within VASP's atomic spheres", "nearest_atoms_of_the_replaced_atom_Å": {"C": [1.89, 1.89, 1.89, 1.89]}, "by_charge": {"+1": {"is_settled": false, "nearest_atoms_Å": {"C": [2.18, 2.18, 2.19, 2.19]}, "guest_off_its_site_Å": 0.01, "largest_move_of_a_host_atom_Å": 0.3, "the_cell's_moment_μB": 3, "moment_on_the_guest_μB": 0.21, "highest_filled_orbital": {"eV": -0.13, "percent_on_the_guest": 4}, "lowest_empty_orbital": {"eV": 0.51, "percent_on_the_guest": 18}}, "0": {"nearest_atoms_Å": {"C": [2.12, 2.16, 2.2, 2.2]}, "guest_off_its_site_Å": 0.04, "largest_move_of_a_host_atom_Å": 0.3, "the_cell's_moment_μB": 2, "moment_on_the_guest_μB": 0.14, "highest_filled_orbital": {"eV": 0.26, "percent_on_the_guest": 18}, "lowest_empty_orbital": {"eV": 0.61, "percent_on_the_guest": 18}}, "-1": {"nearest_atoms_Å": {"C": [2.14, 2.15, 2.17, 2.19]}, "guest_off_its_site_Å": 0.03, "largest_move_of_a_host_atom_Å": 0.29, "the_cell's_moment_μB": 1, "moment_on_the_guest_μB": 0.07, "highest_filled_orbital": {"eV": 0.5, "percent_on_the_guest": 18}, "lowest_empty_orbital": {"eV": 0.78, "percent_on_the_guest": 17}}, "-2": {"nearest_atoms_Å": {"C": [2.16, 2.16, 2.16, 2.17]}, "guest_off_its_site_Å": 0.01, "largest_move_of_a_host_atom_Å": 0.28, "the_cell's_moment_μB": 0, "highest_filled_orbital": {"eV": 0.68, "percent_on_the_guest": 17}, "lowest_empty_orbital": {"eV": 3.04, "percent_on_the_guest": 0}}}}, "HSE06": {"moments_and_shares": "Hirshfeld's and Voronoi's, in our DFT code", "nearest_atoms_of_the_replaced_atom_Å": {"C": [1.89, 1.89, 1.89, 1.89]}, "by_charge": {"+1": {"nearest_atoms_Å": {"C": [2.17, 2.17, 2.17, 2.18]}, "guest_off_its_site_Å": 0.01, "largest_move_of_a_host_atom_Å": 0.29, "the_cell's_moment_μB": 3, "moment_on_the_guest_μB": 0.34, "highest_filled_orbital": {"eV": -0.16, "percent_on_the_guest": 2}, "lowest_empty_orbital": {"eV": 0.96, "percent_on_the_guest": 11}}, "0": {"nearest_atoms_Å": {"C": [2.1, 2.14, 2.2, 2.2]}, "guest_off_its_site_Å": 0.04, "largest_move_of_a_host_atom_Å": 0.29, "the_cell's_moment_μB": 2, "moment_on_the_guest_μB": 0.22, "highest_filled_orbital": {"eV": 0.28, "percent_on_the_guest": 10}, "lowest_empty_orbital": {"eV": 1.05, "percent_on_the_guest": 11}}, "-1": {"nearest_atoms_Å": {"C": [2.13, 2.14, 2.14, 2.22]}, "guest_off_its_site_Å": 0.04, "largest_move_of_a_host_atom_Å": 0.3, "the_cell's_moment_μB": 1, "moment_on_the_guest_μB": 0.11, "highest_filled_orbital": {"eV": 0.48, "percent_on_the_guest": 10}, "lowest_empty_orbital": {"eV": 1.37, "percent_on_the_guest": 10}}, "-2": {"nearest_atoms_Å": {"C": [2.14, 2.14, 2.15, 2.15]}, "guest_off_its_site_Å": 0.01, "largest_move_of_a_host_atom_Å": 0.26, "the_cell's_moment_μB": 0, "highest_filled_orbital": {"eV": 0.64, "percent_on_the_guest": 10}, "lowest_empty_orbital": {"eV": 3.57, "percent_on_the_guest": 0}}}}, "DD-RSH-CAM": {"moments_and_shares": "Hirshfeld's and Voronoi's, in our DFT code", "nearest_atoms_of_the_replaced_atom_Å": {"C": [1.89, 1.89, 1.89, 1.89]}, "by_charge": {"+1": {"nearest_atoms_Å": {"C": [2.18, 2.18, 2.19, 2.19]}, "guest_off_its_site_Å": 0.01, "largest_move_of_a_host_atom_Å": 0.3, "the_cell's_moment_μB": 3, "moment_on_the_guest_μB": 0.32, "highest_filled_orbital": {"eV": -0.17, "percent_on_the_guest": 2}, "lowest_empty_orbital": {"eV": 1.32, "percent_on_the_guest": 10}}, "0": {"nearest_atoms_Å": {"C": [2.11, 2.16, 2.21, 2.21]}, "guest_off_its_site_Å": 0.04, "largest_move_of_a_host_atom_Å": 0.3, "the_cell's_moment_μB": 2, "moment_on_the_guest_μB": 0.21, "highest_filled_orbital": {"eV": 0.32, "percent_on_the_guest": 10}, "lowest_empty_orbital": {"eV": 1.4, "percent_on_the_guest": 10}}, "-1": {"nearest_atoms_Å": {"C": [2.14, 2.15, 2.15, 2.24]}, "guest_off_its_site_Å": 0.04, "largest_move_of_a_host_atom_Å": 0.32, "the_cell's_moment_μB": 1, "moment_on_the_guest_μB": 0.1, "highest_filled_orbital": {"eV": 0.5, "percent_on_the_guest": 9}, "lowest_empty_orbital": {"eV": 1.71, "percent_on_the_guest": 10}}, "-2": {"no_atom_moved_in_this_functional": true, "nearest_atoms_Å": {"C": [2.16, 2.16, 2.16, 2.17]}, "guest_off_its_site_Å": 0.01, "largest_move_of_a_host_atom_Å": 0.28, "the_cell's_moment_μB": 0, "highest_filled_orbital": {"eV": 0.65, "percent_on_the_guest": 9}, "lowest_empty_orbital": {"eV": 3.78, "percent_on_the_guest": 0}}}}}, "structure": {"host": {"relaxed_in": "r²SCAN", "relaxed_by": "our DFT code", "cell": {"a": 3.078, "c": 10.077}, "sites": [["Si", "2a", 0, 0, 0], ["Si", "2b", "1/3", "2/3", 0.2501], ["C", "2a", 0, 0, 0.1874], ["C", "2b", "1/3", "2/3", 0.4381]], "starting_structure": "a calculated one from the Alexandria database"}, "defect_in_r²SCAN": {"supercell_vectors_Å": [[0.0, 0.0, 10.077], [9.233, 5.331, 0.0], [0.0, 10.662, 0.0]], "the_16_nearest_atoms_from_the_guest_by_charge_Å": {"+1, not settled": [["C", -1.77, 1.03, -0.73], ["C", 0.01, -2.05, -0.73], ["C", 0.01, 0.0, 2.19], ["C", 1.79, 1.03, -0.73], ["Si", -3.12, 0.0, 0.01], ["Si", -1.56, -2.71, 0.01], ["Si", -1.55, 2.72, 0.01], ["Si", 1.58, -2.7, 0.01], ["Si", 0.01, -1.8, -2.57], ["Si", -1.55, 0.91, -2.57], ["Si", -1.57, 0.91, 2.56], ["Si", 0.01, -1.81, 2.56], ["Si", 1.57, 2.72, 0.01], ["Si", 3.14, 0.0, 0.01], ["Si", 1.57, 0.91, -2.57], ["Si", 1.58, 0.91, 2.56]], "0": [["C", 1.72, 0.99, -0.75], ["C", -0.06, -0.04, 2.16], ["C", -0.04, -2.08, -0.73], ["C", -1.81, 1.01, -0.74], ["Si", 1.52, 0.87, 2.53], ["Si", 1.54, 2.66, -0.03], ["Si", 3.08, 0.01, -0.03], ["Si", -1.59, 2.69, 0.0], ["Si", 1.54, -2.72, 0.0], ["Si", 1.56, 0.9, -2.56], ["Si", -1.59, 0.87, 2.56], ["Si", -0.04, -1.82, 2.55], ["Si", -1.58, 0.89, -2.57], ["Si", -0.02, -1.81, -2.57], ["Si", -3.16, -0.02, 0.0], ["Si", -1.59, -2.73, 0.0]], "-1": [["C", 1.74, 1.01, -0.74], ["C", -0.02, 0.0, 2.15], ["C", -0.04, -2.04, -0.75], ["C", -1.8, 1.0, -0.75], ["Si", 3.08, 0.03, -0.03], ["Si", 1.52, -2.69, -0.02], ["Si", 1.52, 0.88, 2.54], ["Si", 1.56, 2.67, -0.03], ["Si", -0.02, -1.77, 2.54], ["Si", -1.57, 2.67, -0.02], ["Si", -1.55, 0.88, 2.55], ["Si", 1.56, 0.9, -2.54], ["Si", -1.57, -2.71, -0.03], ["Si", -3.13, 0.0, -0.02], ["Si", -0.02, -1.81, -2.56], ["Si", -1.58, 0.89, -2.57]], "-2": [["C", 0.0, -2.03, -0.73], ["C", 1.76, 1.02, -0.73], ["C", -1.76, 1.02, -0.73], ["C", 0.0, 0.0, 2.17], ["Si", 1.57, 2.67, -0.03], ["Si", 3.1, 0.03, -0.03], ["Si", 1.52, -2.7, -0.03], ["Si", -1.58, 2.67, -0.03], ["Si", -1.52, -2.7, -0.03], ["Si", -3.1, 0.03, -0.03], ["Si", 0.0, -1.77, 2.55], ["Si", 1.53, 0.88, 2.55], ["Si", -1.53, 0.88, 2.55], ["Si", 0.0, -1.81, -2.52], ["Si", 1.57, 0.91, -2.52], ["Si", -1.57, 0.91, -2.52]]}}}, "notes": {"on all the methods": ["Charges from +2 to −2 were calculated, in a supercell of 96 atoms whose images lie 10.1 Å apart. There, at one mean-value k-point, away from Γ, VASP relaxed 56 defect structures with PBEsol, and then, with r²SCAN, the best at each charge that the defect held. A relaxation stops, often at its first step in the second functional, once it is predicted to gain under 4 meV more in the first or 8 meV in the second (16 after its first step), and that gain is counted. One that runs out of steps may have up to 50 meV left. The size correction (after Kumagai and Oba) uses a static permittivity of 9.8 to 10.4 by axis. Of the structures in PBEsol, 16 began from random distortions on the reported site, at charges of +1, 0, −1 and −2. Where PBEsol left other forms near the best there, the lowest few were relaxed in r²SCAN too. That stage found no clearly lower state that is counted. Each of two sites of Si had its own search through the charges. The numbers here are for the site Si2, on which the defect costs least in r²SCAN, to within 0.05 eV, at a charge of 0.", "The levels on the other site are only for information, and are from r²SCAN's energies in the first supercell, counted from HSE06's valence-band top. On Si1 it costs 0.05 eV more in mid-gap, and has (+1/0) at 0.63 eV; (0/−1) at 1.16 eV; (−1/−2) at 1.65 eV, though not all of that is settled.", "Only the nearest neighbours are listed, so longer bonds may be left out.", "An element's sites are numbered in the order in which the structure lists them.", "Every value leaves out spin–orbit coupling, which in r²SCAN hardly changes the host's gap.", "The host was relaxed with its symmetry kept. On a coarser k-mesh that both codes took, VASP's gap with the supercell's PAW files differs from our DFT code's in HSE06 by +0.004 eV (+0.1%), and in DD-RSH-CAM by +0.027 eV (+0.8%).", "DD-RSH-CAM's share of exact exchange comes from the electronic permittivity in r²SCAN, and wasn't made self-consistent. Fitted to the screening in the random-phase approximation on r²SCAN's bands, its inverse range is 1.45 Å⁻¹.", "The search can still miss a lower structure. In 91 settled defects of a random sample, twelve further random starting structures at each charge that they held lowered the least energy at some Fermi level by over 0.1 eV in 11, in r²SCAN's first supercell. The median of those falls was 0.4 eV (17% of the gap), and the largest 1.9 eV. Counting unstable charges too, 27 of 424 states fell by over 0.1 eV. This record's values include no such further random structures.", "To scale any error here, 0.1 eV is 3.2% of this crystal's gap in HSE06. The tests and other runs of ours that the methods' notes cite mostly used earlier builds of the programs."], "on r²SCAN": ["Aligned by the mean electrostatic potential, HSE06's valence-band top lies 0.48 eV below r²SCAN's, and its conduction-band bottom 0.05 eV above r²SCAN's, whose gap is 2.61 eV with the supercell's settings. Unless it is said below, a deep level stays put while those edges move, so its depth changes by that edge's shift.", "With r²SCAN, VASP also relaxed the states that are stable or nearly so in a larger supercell, of 184 atoms whose images lie 13.0 Å apart, and corrected them likewise. That changed their energies by −0.06 eV at +1, −0.01 eV at 0, 0.00 eV at −1, +0.04 eV at −1 with the hole trapped and −0.04 eV at −2. The results include those changes, while the structures and the relaxation that follows a capture are the first cell's. Any other charge takes the change of the nearest one that was repeated without a trapped carrier. Counting from the valence-band top, the first cell alone gave (+1/0) at 0.66 eV; (0/−1) at 1.18 eV; (−1/−2) at 1.68 eV. Not all of that is settled.", "It isn't clear whether one of its orbitals shifts with a band edge from r²SCAN to HSE06, which leaves its donor level (between 2.43 and 2.91 eV below the conduction-band bottom) unsettled.", "At a charge of −2, it has 4 C at 2.16 Å, where Si had 4 C at 1.89 Å. At a charge of −1, with one unpaired electron and 49% of the atoms' spin on two C, it has 4 C at 2.14 to 2.19 Å, where Si had 4 C at 1.89 Å. At a charge of 0, with two unpaired electrons and 60% of the atoms' spin on three C and one Cd, it has 4 C at 2.12 to 2.20 Å, where Si had 4 C at 1.89 Å. At a charge of +1, with three unpaired electrons and 64% of the atoms' spin on four C and one Cd, it has 4 C at 2.18 Å, where Si had 4 C at 1.89 Å.", "At a charge of −2 the defect can capture a hole from the valence-band top, which frees 1.63 eV. Of that relaxation, 0.10 eV is the correction for the cell's size, mostly for the ions' polarisation beyond it. The motion and its forces are only those within the cell. By the forces that set off that motion, the phonons' mean energy is 80 meV, and so the Huang–Rhys factor is 3.0. That makes the band 0.33 eV wide at half its height in the cold, and 0.34 eV at 300 K. The two states' parabolas cross 2.0 eV up, which is the classical barrier to capture without light. Any error in HSE06's gap passes into these energies. Stiff modes rule the phonons' mean energy, so the Huang–Rhys factor is a lower bound. In our tests of an earlier version of this method in GaN, emission peaks were 0.15 to 0.9 eV too low, or 4 to 26% of its gap.", "These numbers aren't settled, and are only for information. With the Fermi level at the valence-band top, the formation energy came out at 4.89 eV at a charge of +1. Counted from the valence-band top, the runs put the level (+1/0) at 0.71 eV.", "The supercell's shape and volume were held, and the strain around this Cd reaches its images, so the formation energies may be too high or too low.", "HSE06 often makes so wide a gap too narrow, by a few tenths of an eV or, in the widest, by over 2 eV, so levels may lie further from one edge or both than is given, and one just inside the true gap may be missed. The edges' error also passes into the formation energies of charged states, and of those with a shallow or localised carrier.", "The chemical potentials rest on energies at 0 K in r²SCAN, by our DFT code, of the elements, the host and any competing phases, each relaxed within its symmetry and searched for lower magnetic states in small cells. Those phases were picked from lists of known and predicted crystals by earlier calculations and learned potentials' estimates, so one may have been missed. Unmeasured cells that seem to be only the host with a little of the guest weren't counted."], "on HSE06": ["Our DFT code then relaxed the perfect cell and five of the defect's structures in HSE06, on the same lattice. The perfect cell's atoms hardly moved. The valence-band top and the gap of 3.14 eV are HSE06's by our DFT code for the crystal's own cell, whose atoms were relaxed likewise, but on a k-mesh and with its symmetry kept. That hardly changed the gap.", "At each structure's end our DFT code searched for a lower electronic state, with the net spin free. The atoms were held in that search, so it can miss a state that is lower only once they have moved. For the states that count it found none more than 0.03 eV lower.", "With r²SCAN, VASP also relaxed the states that are stable or nearly so in a larger supercell, of 184 atoms whose images lie 13.0 Å apart, and corrected them likewise. That changed their energies by −0.06 eV at +1, −0.01 eV at 0, 0.00 eV at −1 and −0.04 eV at −2. HSE06 wasn't run in that cell, and its energies at those charges are given the same changes. Any other charge takes the change of the nearest one that was repeated without a trapped carrier. Where its own hole is spread and not trapped, that state takes the change of the one without it.", "As the Fermi level rises through the gap, the defect's charge goes from +1 to 0, then −1, then −2. (+1/0) lies 0.50 eV above the valence-band top and 2.64 eV below the conduction-band bottom. (0/−1) lies 0.94 eV above the valence-band top and 2.20 eV below the conduction-band bottom. (−1/−2) lies 1.40 eV above the valence-band top and 1.74 eV below the conduction-band bottom.", "Counting from the valence-band top, the study from r²SCAN's energies, in the same gap, has (+1/0) at 0.71 eV; (0/−1) at 1.18 eV; (−1/−2) at 1.63 eV. Not all of that study's levels are settled.", "At a charge of −2, it has 4 C at 2.15 Å, where Si had 4 C at 1.89 Å. At a charge of −1, with one unpaired electron and 36% of the atoms' spin on one C, it has 4 C at 2.13 to 2.22 Å, where Si had 4 C at 1.89 Å. At a charge of 0, with two unpaired electrons and 56% of the atoms' spin on three C and one Cd, it has 4 C at 2.10 to 2.20 Å, where Si had 4 C at 1.89 Å. At a charge of +1, with three unpaired electrons and 58% of the atoms' spin on four C and one Cd, it has 4 C at 2.17 Å, where Si had 4 C at 1.89 Å.", "The defect's own relaxation in HSE06 gained 0.01 eV at +1, 0.01 eV at 0, 0.03 eV at −1 and 0.01 eV at −2.", "At a charge of −1 the defect can capture an electron from the conduction-band bottom, which frees 1.74 eV. The atoms then move, by 0.7 amu^½ Å in mass-weighted distance, and give 0.34 eV to phonons, so the emission peaks at 1.40 eV. Of that relaxation, 0.10 eV is the correction for the cell's size, mostly for the ions' polarisation beyond it. The motion and its forces are only those within the cell. By the forces that set off that motion, the phonons' mean energy is 83 meV, and so the Huang–Rhys factor is 4.1. That makes the band 0.40 eV wide at half its height in the cold, and 0.41 eV at 300 K. The two states' parabolas cross 1.4 eV up, which is the classical barrier to capture without light. Any error in HSE06's gap passes into these energies. Stiff modes rule the phonons' mean energy, so the Huang–Rhys factor is a lower bound. This hybrid's light, as it's calculated here, wasn't checked against measurement.", "HSE06 often makes so wide a gap too narrow, by a few tenths of an eV or, in the widest, by over 2 eV, so levels may lie further from one edge or both than is given, and one just inside the true gap may be missed.", "The search can miss holes that are trapped on separate anions, and the hybrid was given a further start for them only where its notes say so, on one choice of atoms. So a state with several holes may lie lower than any here, by some tenths of an eV or more, which would move or add levels on the valence band's side."], "on DD-RSH-CAM": ["Our DFT code then relaxed the perfect cell and five of the defect's structures in DD-RSH-CAM, on the same lattice. The perfect cell's atoms hardly moved. The valence-band top and the gap of 3.34 eV are DD-RSH-CAM's by our DFT code for the crystal's own cell, whose atoms were relaxed likewise, but on a k-mesh and with its symmetry kept. That hardly changed the gap. DD-RSH-CAM's share of exact exchange falls from 100% at short range to 15% at long range, which is the inverse of the crystal's electronic permittivity, and is half way between at 0.3 Å.", "At each structure's end our DFT code searched for a lower electronic state, with the net spin free. The atoms were held in that search, so it can miss a state that is lower only once they have moved. For the states that count it found none more than 0.03 eV lower.", "With r²SCAN, VASP also relaxed the states that are stable or nearly so in a larger supercell, of 184 atoms whose images lie 13.0 Å apart, and corrected them likewise. That changed their energies by −0.06 eV at +1, −0.01 eV at 0, 0.00 eV at −1 and −0.04 eV at −2. DD-RSH-CAM wasn't run in that cell, and its energies at those charges are given the same changes. Any other charge takes the change of the nearest one that was repeated without a trapped carrier. Where its own hole is spread and not trapped, that state takes the change of the one without it.", "Counting from the valence-band top, the study from r²SCAN's energies, in HSE06's gap of 3.1 eV, has (+1/0) at 0.71 eV; (0/−1) at 1.18 eV; (−1/−2) at 1.63 eV. That puts (+1/0) 2.43 eV, (0/−1) 1.95 eV and (−1/−2) 1.50 eV below HSE06's conduction-band bottom. Not all of that study's levels are settled.", "At a charge of −2, it has 4 C at 2.16 Å, where Si had 4 C at 1.89 Å. At a charge of −1, with one unpaired electron and 38% of the atoms' spin on one C, it has 4 C at 2.14 to 2.24 Å, where Si had 4 C at 1.89 Å. At a charge of 0, with two unpaired electrons and 57% of the atoms' spin on three C and one Cd, it has 4 C at 2.11 to 2.21 Å, where Si had 4 C at 1.89 Å. At a charge of +1, with three unpaired electrons and 59% of the atoms' spin on four C and one Cd, it has 4 C at 2.18 Å, where Si had 4 C at 1.89 Å.", "The defect's own relaxation in DD-RSH-CAM gained 0.01 eV at +1, 0.01 eV at 0, 0.03 eV at −1 and 0.00 eV at −2.", "The atoms then move, by 0.8 amu^½ Å in mass-weighted distance, and give 0.35 eV to phonons, so the emission peaks at 1.40 eV. Of that relaxation, 0.09 eV is the correction for the cell's size, mostly for the ions' polarisation beyond it. The motion and its forces are only those within the cell. By the forces that set off that motion, the phonons' mean energy is 82 meV, and so the Huang–Rhys factor is 4.3. That makes the band 0.40 eV wide at half its height in the cold, and 0.42 eV at 300 K. The two states' parabolas cross 1.4 eV up, which is the classical barrier to capture without light. Any error in DD-RSH-CAM's gap passes into these energies. Stiff modes rule the phonons' mean energy, so the Huang–Rhys factor is a lower bound. This hybrid's light, as it's calculated here, wasn't checked against measurement.", "The search can miss holes that are trapped on separate anions, and the hybrid was given a further start for them only where its notes say so, on one choice of atoms. So a state with several holes may lie lower than any here, by some tenths of an eV or more, which would move or add levels on the valence band's side."]}, "run_times": ["HSE06 single point, with a search for lower states, in our DFT code, 2 runs (96 atoms): 131 to 147 s each on 8 vCPUs (AMD EPYC).", "HSE06 relaxation, with a search for lower states, in our DFT code (96 atoms): 65 s on 8 vCPUs (AMD EPYC).", "HSE06 band edges of the host in our DFT code, 2 runs (8 atoms): 6 to 9 s each on 16 vCPUs (AMD EPYC).", "HSE06 relaxation of the host's own cell in our DFT code (8 atoms): 11 s on 8 vCPUs (AMD EPYC).", "HSE06 relaxation, with a search for lower states, in our DFT code, 5 runs (96 atoms): 12 to 35 s each on one H200.", "DD-RSH-CAM single point, with a search for lower states, in our DFT code, 2 runs (96 atoms): 88 to 237 s each on 8 vCPUs (AMD EPYC).", "DD-RSH-CAM relaxation, with a search for lower states, in our DFT code (96 atoms): 75 s on 8 vCPUs (AMD EPYC).", "DD-RSH-CAM band edges of the host in our DFT code, 2 runs (8 atoms): 7 to 9 s each on 16 vCPUs (AMD EPYC).", "DD-RSH-CAM relaxation of the host's own cell in our DFT code (8 atoms): 19 s on 8 vCPUs (AMD EPYC).", "DD-RSH-CAM relaxation, with a search for lower states, in our DFT code, 5 runs (96 atoms): 25 to 49 s each on one H200.", "HSE06 single point of a reference in our DFT code, 2 runs (2 atoms): 7 to 35 s each on 8 vCPUs (AMD EPYC).", "r²SCAN single point, with a search for lower states, in our DFT code, 5 runs (96 atoms): 39 to 204 s each on 8 vCPUs (AMD EPYC, Intel Xeon).", "r²SCAN single point of a reference in our DFT code, 2 runs (2 atoms): 2 to 5 s each on 8 vCPUs (AMD EPYC).", "G₀W₀ of the host in our DFT code (8 atoms): 7 s on 16 vCPUs (AMD EPYC).", "G₀W₀ of a doped supercell in our DFT code (96 atoms): 58 s on 16 vCPUs (Intel Xeon)."]}